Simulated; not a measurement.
{"formula": "Ca3LuTi4O12", "space_group": "Pm", "property": "orbital make-up of the electronic states", "method": {"name": "r²SCAN+U (U = 1.4 eV on Ti), with Löwdin's projections of the states", "program": "our DFT code", "known_error": "In our tests on eleven compounds of Cr to Ni, VASP's U, which acts on other orbitals than our DFT code's, gave the d states 1 to 9 points more of the valence edge, in one made the lowest empty state another band's, and moved the d states' centre up by up to 0.4 eV and the anion's p down by up to 0.6 in the five where those were compared, while another choice of orbitals often changes a share by 10 to 60% of itself."}, "notes": ["Our DFT code projects the states on free atoms' orbitals, made orthogonal by Löwdin's method, and our own script averages over energy, so counts and shares are approximate.", "A shell's centre is the mean energy of the middle 80% of its filled states, over all its element's atoms, and its marks are the means around their 10% and 90% points. Its count includes its share of the bonds, so a formally empty shell has one too.", "What a shell has below the lowest energy that is counted, as in the 2s bands of N, O and F, is left out, so its count can be short.", "Energies are from the Fermi level, and states are counted down to −12 eV. A shell may have gaps between its marks, so its centre is a mean and needn't be a level. Weight in a distant band can pull a mark far out, and the centre too.", "The U lowers the filled states of the shell that it acts on and raises the empty ones, so these figures depend on its size.", "Densities of states are of both spins, and are converged to about 5%, except beside narrow peaks and in dips. Those at the Fermi level are averaged over about 0.1 eV, so beside a steep edge they take in its tail.", "The rest of the states lies in shells that aren't named, such as most elements' outer s, or in no orbital, as between the atoms. Most metals' empty p shells aren't projected on, so their neighbours' counts and shares take in part of that weight.", "The empty d shell of Ca is projected on for the shares, and not for the counts.", "The d shells of Ca and Lu are wide enough to take in part of the neighbours' states, so their weight in the filled states and at the Fermi level can be too high.", "r²SCAN puts Lu's filled 4f levels too high, so their centre is too shallow.", "These states are calculated without spin–orbit coupling, which would split Lu 4f.", "The remaining notes are on the crystal's structure and ground state.", "r²SCAN+U can choose the wrong magnetic order, or give one to a crystal that really has none."], "caution": "The crystal's structure or ground state is in some doubt; see the notes after the results.", "structure": {"cell": {"a": 5.33, "b": 7.625, "c": 5.49, "beta": 90.19}, "sites": [["Ca", "1a", 0, 0, 0], ["Ca", "1a", 0.4786, 0, 0.4939], ["Ca", "1b", 0.5024, 0.5, 0.5969], ["Lu", "1b", 0.9762, 0.5, 0.111], ["Ti", "2c", 0.4876, 0.2492, 0.0446], ["Ti", "2c", 0.9939, 0.2491, 0.5496], ["O", "1a", 0.5707, 0, 0.0675], ["O", "1a", 0.9057, 0, 0.5718], ["O", "1b", 0.0772, 0.5, 0.5119], ["O", "1b", 0.3822, 0.5, 0.0208], ["O", "2c", 0.1929, 0.2107, 0.2499], ["O", "2c", 0.2923, 0.2069, 0.7481], ["O", "2c", 0.7024, 0.3017, 0.3321], ["O", "2c", 0.7967, 0.3051, 0.8488]], "relaxed_in": "r²SCAN+U (U = 1.4 eV on Ti)", "starting_structure": "a guess, made by putting other elements into another crystal's structure, and relaxing or resizing it with learned potentials"}, "values": {"filled_shells": {"Lu 5d": {"electrons_per_atom": 1.1, "centre_eV": -6.08, "lower_mark_eV": -7.4, "upper_mark_eV": -4.2}, "Lu 4f": {"electrons_per_atom": 14.0, "centre_eV": -5.37, "lower_mark_eV": -5.7, "upper_mark_eV": -4.9}, "Ti 3d": {"electrons_per_atom": 2.0, "centre_eV": -5.99, "lower_mark_eV": -7.3, "upper_mark_eV": -1.7}, "O 2p": {"electrons_per_atom": 5.1, "centre_eV": -5.43, "lower_mark_eV": -7.2, "upper_mark_eV": -3.9}}, "states_at_the_fermi_level_per_eV_per_atom": 0.16, "mean_states_per_eV_per_atom_in_ranges_from_the_fermi_level": {"−1.5 to 0 eV": 0.033, "−0.3 to 0 eV": 0.14, "0 to 0.3 eV": 0.25, "0 to 1.5 eV": 0.64}, "shares_at_the_fermi_level_percent": {"Ti 3d": 89, "O 2p": 8, "Ca 3d": 1, "Lu 5d": 1, "the rest": 1}, "states_at_the_fermi_level_per_eV_per_atom_of_its_element": {"Ca 3d": 0.015, "Lu 5d": 0.018, "Lu 4f": 0.001, "Ti 3d": 0.72, "O 2p": 0.023}}, "ground_state": {"method": "r²SCAN+U", "program": "our DFT code", "energy_above_hull_meV_per_atom": 2, "magnetic_order": "ferromagnetic"}, "notes_on_the_results": {"notes": ["Within 1.5 eV of the Fermi level the density of states, per eV and atom and averaged over about 0.1 eV, is highest (1.10) at +1.15 eV. Unaveraged, it is under 0.002, as in a gap or a very light band, from about −3.48 to −0.58 eV.", "The remaining notes are on the crystal's structure and ground state.", "The electrons with a U may settle in several states, and this is the lowest that a search found in this cell.", "The ground state's Fermi level lies about 0.6 eV above a gap of about 2.9 eV, with 1 electron between them for every 20 atoms.", "The crystal comes out as a metal with its U, which suits insulators: a U favours moments, and an order of charges or orbitals that would open a gap can be missed."]}, "run_times": {"this_property": ["Our DFT code, r²SCAN+U single point with density of states, 2 runs (20 atoms, 245 k-points, 1,404-point k-mesh for the density of states, spin-polarised): 9.3 to 10 min each on 16 vCPUs (Intel Xeon).", "Of these, the runs added for the analysis of the shells (methods run: r²SCAN+U) used 2.5 vCPU-hours.", "Of these, the runs added for the analysis of the Fermi level (methods run: r²SCAN+U) used 2.7 vCPU-hours.", "A calculation may also rest on runs that weren't added for it."]}}